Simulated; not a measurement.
{"fragment": "Co(CO)2(NO)", "formula": "CoC2NO3", "face": "CoSi₂(111)", "about": "Part of a network of reactions for the thermal atomic layer deposition of CoSi2 on itself. The slab was cut from the crystal at rev-vdW-DF2's lattice (a = 5.349 Å), and is 10.7 Å thick, with its lowest 50% of atoms held and Si outermost. In rev-vdW-DF2 it had the lowest surface energy of 18 endings of 9 low-index faces that aren't polar, each in its smallest cell, at chemical potentials midway between those of the film's equilibria with its two neighbouring solids. In rev-vdW-DF2's tests of this slab with Cl, CO and an adatom, a finer k-mesh than the energies' moved an energy of adsorption by up to 0.02 eV (1.6%), a wider cell (where the site was the same) by 0.01 eV (1.2%), and more held layers by 0.09 eV (7.5%), where the percentages are of those energies' mean size.", "method": "Plane-wave PAW DFT. rev-vdW-DF2 made the structures and vibrations, from starts that learned potentials proposed, and r²SCAN+rVV10, optB88-vdW and RPBE are single points on those structures. optB88-vdW is close kin to rev-vdW-DF2, so their agreement shows little, and RPBE has no dispersion, so it binds large fragments too weakly. A star marks what is adsorbed. Each fragment is alone in its cell on a clean face, where a film that grows is crowded and rough. Energies are electronic, with no zero-point energy unless they say so. The slab is Co36Si72, with its lowest 54 atoms held, in a cell of 1.12 nm² by 27.5 Å, with a dipole correction. Its k-mesh is 2×2 shifted for structures and 3×3 shifted for energies, which are extrapolated from a Gaussian smearing of 0.2 eV. Each energy had a search for lower electronic states. rev-vdW-DF2's also tested for a magnet, and the other methods have spin only where it found one. Free molecules and solids were relaxed in rev-vdW-DF2 too, in cells and meshes of their own, and each method has one cutoff for them and the slab. Atoms count as bonded within 1.22 times the sum of their covalent radii plus 0.1 Å, and hollows of different stacking aren't told apart. Wavenumbers are with the slab held still, so by the reduced mass the stretch of a bond to one of its atoms is too low, by up to about half where that atom is much the lighter.", "search": "The learned potential PET-MAD relaxed 112 starts, which were made by docking it at random sites. It then tried 96 changes to the lowest. Another learned potential relaxed 144 more starts. DFT relaxed 5 of the proposed structures.", "known_errors": ["Against 9 binding energies of H, O and small molecules on Ru, Rh and Ir, derived from measurements, the mean absolute error was 0.33 eV (29% of the mean size) in rev-vdW-DF2, 0.49 (43%) in r²SCAN+rVV10, 0.33 (29%) in optB88-vdW and 0.29 (25%) in RPBE. In rev-vdW-DF2, all of them were too strong. RPBE's error is mostly that of NH₃ and two alkanes, which it binds too weakly or not at all. In rev-vdW-DF2, 7 differences between them of over 0.2 eV (0.61 on average) were 25% off, and 100% had the right sign. So rev-vdW-DF2 missed our pass mark (0.2 eV and 25%, with differences under 50% off and 85% right in sign). Trends between faces are barely tested. No measured case had a halogen, a precursor or a large ligand, or was on Mo or a compound.", "In all 26 whole reactions that were checked against tabulated enthalpies (of metal halides, carbonyls and RuO₄), all four methods put the way from the gaseous precursor to the film too far uphill, by a mean 1.6 to 1.9 eV a molecule (47% to 57% of the mean size). Their spread doesn't show this error, and how it's shared among the steps is unknown.", "A random 75 early fragments were searched again, about three times as hard and from another seed. In rev-vdW-DF2 that found a state over 0.1 eV lower (3% of a mean formation energy) in 6 of them, by at most 0.8 eV. The larger ones among them had had about 50 to 65 starts on PET-MAD, where later ones have 112."], "first_starts_that_became_something_else_on_PET-MAD": {"Co(CO)(NO)* + CO*": 6, "CoN(CO)* + CO* + O*": 1, "CoN(CO)2* + O*": 1}, "run_times": ["a search for a fragment's poses with the learned potential PET-MAD (115 atoms): 1,880 s on 16 vCPUs (AMD EPYC).", "relaxations with a learned potential, and not DFT (115 atoms): 14 s on one shared H100.", "rev-vdW-DF2 relaxation of a slab, 6 runs (108 to 115 atoms): 32 to 352 s each on 16 vCPUs (AMD EPYC).", "rev-vdW-DF2 single point on a slab, with a search for lower electronic states, 2 runs (108 atoms): 19 to 245 s each on 16 vCPUs (AMD EPYC).", "r²SCAN+rVV10 single point on a slab, with a search for lower electronic states (108 atoms): 115 s on 16 vCPUs (AMD EPYC).", "optB88-vdW single point on a slab, with a search for lower electronic states (108 atoms): 45 s on 16 vCPUs (AMD EPYC).", "RPBE single point on a slab, with a search for lower electronic states (108 atoms): 34 s on 16 vCPUs (AMD EPYC)."]}